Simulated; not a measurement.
{"formula": "CuCdGaS3", "space_group": "Cm", "property": "point defect", "of": {"defect": "Cu on Cd's site"}, "method": {"name": "DD-RSH-CAM supercell at one k-point, with the atoms held where r²SCAN left them after a search in PBEsol, and corrected for its size", "program": "VASP 6.6.1, with our DFT code for the band gap and the permittivities, our DFT code for the step to the valence-band top, and pydefect 0.10.1 for the correction", "known_error": "This sort of defect wasn't checked systematically, but donors' levels deeper than 0.1 eV were 0.4 eV from measured ones on average, and anion vacancies' 0.2 eV. Any check of this hybrid's levels against measurement, here or in the notes, used r²SCAN's step from the supercell's highest filled level to the valence-band top. None was repeated with the hybrid's own step, which is used here. That step is calculated in our DFT code, and is taken to be the same in VASP."}, "notes": ["Charges from +1 to −3 were calculated, in a supercell of 48 atoms whose images lie 9.5 Å apart. There, at one mean-value k-point, away from Γ, VASP relaxed 15 defect structures with PBEsol, and then, with r²SCAN, the best at each charge that the defect held. A relaxation stops, often at its first step in the second functional, once it is predicted to gain under 4 meV more in the first or 8 meV in the second, and that gain is counted. One that runs out of steps may have up to 50 meV left. The size correction (after Kumagai and Oba) uses a static permittivity of 9.8 to 11.1 by axis.", "Where Cu has a partly filled d or f shell, its levels are less sure, since its structures and spins come from semilocal functionals, and a hybrid too can misplace such a shell.", "Only the nearest neighbours are listed, so longer bonds may be left out.", "The remaining notes are on the crystal's structure and ground state.", "r²SCAN puts Cu's and Ag's filled d levels too high, so such a compound's gap is typically 0.6 to 1.1 eV too narrow, and can close."], "caution": "Some of these results are doubtful; see the notes after them.", "values": {"host_band_gap_eV": 2.0, "stable_charges": [0, -1], "transition_levels": [{"charges": "0/-1", "above_valence_band_eV": 1.06, "below_conduction_band_eV": 0.94}]}, "structure": {"cell": {"a": 12.859, "b": 3.847, "c": 5.548, "beta": 115.39}, "sites": [["Cu", "2a", 0, 0, 0], ["Cd", "2a", 0.3315, 0, 0.3166], ["Ga", "2a", 0.6579, 0, 0.6318], ["S", "2a", 0.1497, 0, 0.87], ["S", "2a", 0.5075, 0, 0.2279], ["S", "2a", 0.8307, 0, 0.6121]], "relaxed_in": "r²SCAN", "starting_structure": "a calculated one, made by putting other elements into a structure from the Materials Project or the Crystallography Open Database and relaxing it with the learned potential PET-OMat"}, "ground_state": {"method": "r²SCAN", "program": "our DFT code", "energy_above_hull_meV_per_atom": 28, "magnetic_order": "none"}, "notes_on_the_results": {"notes": ["VASP then ran DD-RSH-CAM on two of the defect's structures and on the perfect cell, with the atoms held. Those are the states that were stable in r²SCAN or might become so, with any other spin that lay lowest in PBEsol but that neither of the two could hold, and the hybrid hasn't tested any other charge. The valence-band top is the perfect cell's highest level, moved by DD-RSH-CAM's own step from its k-point to the true top, and the gap of 2.0 eV is DD-RSH-CAM's by our DFT code. The step from the perfect cell's highest filled level to the valence-band top is 0.45 eV, by two DD-RSH-CAM runs in our DFT code on r²SCAN's structures: the perfect supercell at its one k-point, and the crystal's own cell on a k-mesh. Having only one k-point shifts that level, usually downwards through the exact exchange, and counting the step from it cancels that error. DD-RSH-CAM's share of exact exchange falls from 100% at short range to 14% at long range, which is the inverse of the crystal's electronic permittivity, and is half way between at 0.4 Å. In our tests DD-RSH-CAM gives Cu₂O its measured gap, but makes those of CuCl, CuBr and CuI 0.5 to 0.8 eV too wide.", "As the Fermi level rises through the gap, the defect's charge goes from 0 to −1. (0/−1) lies 1.06 eV above the valence-band top and 0.94 eV below the conduction-band bottom. No positive state was found to be stable in the gap.", "Counting from the valence-band top, the study from r²SCAN's energies, in HSE06's gap of 1.4 eV, has (0/−1) at 0.63 eV. That puts (0/−1) 0.79 eV below HSE06's conduction-band bottom.", "At a charge of −1, it has 4 S at 2.31 to 2.34 Å, where Cd had 4 S at 2.51 to 2.58 Å. At a charge of 0, with one unpaired electron and 89% of the atoms' spin on one Cu, it has 4 S at 2.28 to 2.38 Å, where Cd had 4 S at 2.51 to 2.58 Å.", "At a charge of 0, DD-RSH-CAM leaves a force of 0.8 eV/Å, net of any in the perfect cell, on an atom, so that state might gain up to some tenths of an eV by relaxing."]}, "run_times": {"this_property": ["Our DFT code, r²SCAN DFPT permittivity and Born charges with their ground state (6 atoms, 320 k-points, further k-points of its own for the field's response): 56 s on 16 vCPUs (AMD EPYC).", "Our DFT code, RPA@r²SCAN dielectric matrix at one q-point with its ground state (6 atoms, 6 k-points, 1,113 empty bands, 150 eV screening cutoff): 24 s on 16 vCPUs (AMD EPYC).", "Our DFT code, DD-RSH-CAM single point (6 atoms, 135 k-points): 68 s on 16 vCPUs (AMD EPYC).", "Our DFT code, DD-RSH-CAM's screened stand-in single point with band energies (6 atoms, 135 k-points, bands at 1 k-point): 79 s on 16 vCPUs (AMD EPYC).", "Our DFT code, r²SCAN single point (6 atoms, 64 k-points): 9 s on 4 vCPUs (AMD EPYC).", "Our DFT code, HSE06 single point with band energies (6 atoms, 135 k-points, bands at 1 k-point): 70 s on 16 vCPUs (AMD EPYC).", "Our DFT code, r²SCAN single point with band energies (6 atoms, 144 k-points, bands at 4 k-points): 10 s on 4 vCPUs (AMD EPYC).", "Our DFT code, r²SCAN DFPT Γ-point phonons, permittivity and Born charges with their ground state (6 atoms, 320 k-points, further k-points of its own for the field's response): 63 s on 16 vCPUs (AMD EPYC).", "pydefect, finite-size charge corrections, 17 runs: 2 to 3 s each on 4 vCPUs (AMD EPYC), summing to 38 s.", "Our DFT code, DD-RSH-CAM single point of the perfect supercell for the step to the valence-band top (48 atoms, 1 k-point): 15 s on 16 vCPUs (Intel Xeon).", "Our DFT code, DD-RSH-CAM single point with band edges for the step to the valence-band top (6 atoms, 175 k-points): 18 s on 16 vCPUs (Intel Xeon).", "Its runs, timed or not, include those on the perfect crystal, and the semilocal search for the defect's structures."]}}